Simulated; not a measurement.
{"formula": "Bi2Se3", "space_group": "P-3m1", "property": "effective masses", "method": {"name": "r²SCAN+rVV10 without spin–orbit coupling or phonons, as the bare bands' conductivity masses, averaged over each edge's carriers at 300 K", "program": "The DFT code and BoltzTraP2 26.3.1", "known_error": "In our tests on two lead chalcogenides, of whose gaps spin–orbit coupling takes much, masses without it were about four times the measured ones or more."}, "notes": ["A carrier's mass is the harmonic mean over directions.", "The distance to the next band is the least at one k-point, among the states within 0.1 eV of the edge.", "The remaining notes are on the crystal's structure and ground state.", "The ground state's two gaps alone don't show whether spin–orbit coupling has inverted the bands.", "Without spin–orbit coupling, the gap in r²SCAN+rVV10 of a compound of Pb, Bi or Po can be far wider than the real one, as it is in PbTe and Bi₂Te₃.", "With spin–orbit coupling a gap in r²SCAN+rVV10 is usually too narrow, unless the bands are inverted, so it needn't be nearer the real one than the gap without."], "caution": "Some of these results are doubtful; see the notes after them.", "structure": {"cell": {"a": 4.137, "c": 9.974}, "sites": [["Bi", "2d", "1/3", "2/3", 0.1941], ["Se", "1a", 0, 0, 0], ["Se", "2d", "1/3", "2/3", 0.65]], "relaxed_in": "r²SCAN+rVV10", "starting_structure": "a calculated one from the Alexandria database"}, "values": {"electron_mass_mₑ": 0.19, "electron_masses_by_direction_mₑ": {"in the ab plane": 0.13, "along c": 1.1}, "electron_density_of_states_mass_mₑ": 0.24, "effective_density_of_conduction_states_at_300_K_per_cm3": 2.9e+18, "conduction_bottom_at": "Γ", "distance_to_the_next_conduction_band_eV": 1.02, "hole_mass_mₑ": 0.5, "hole_masses_by_direction_mₑ": {"in the ab plane": 0.47, "along c": 0.58}, "hole_density_of_states_mass_mₑ": 0.49, "effective_density_of_valence_states_at_300_K_per_cm3": 8.6e+18, "valence_top_at": "Γ", "distance_to_the_next_valence_band_eV": 0.97}, "measured": ["Measured on Bi2Se3 (R-3m): electron mass 0.16 m_e (density-of-states, from transport, extrapolated to band edge).", "Measured on Bi2Se3 (R-3m): electron mass 0.124 m_e (in the basal plane, conduction band at Gamma).", "Measured on Bi2Se3 (R-3m): electron mass 0.25 m_e (9e+19 carriers per cm³, along c, high carrier concentration, nonparabolic band, Shubnikov-de Haas).", "Measured on Bi2Se3 (rhombohedral layered (tetradymite), R-3m): electron mass 0.105 m_e (in the basal plane, magnetoabsorption).", "Measured on Bi2Se3 (R-3m): electron mass 0.24 m_e (single crystal, along c, 60 K, photon-energy-dependent ARPES).", "Measured on Bi2Se3 (trigonal, R-3m): electron mass 0.15 m_e (density-of-states).", "Measured on Bi2Se3 (rhombohedral tetradymite type, R-3m): electron mass 0.19 m_e (in the basal plane, ARPES).", "Measured on Bi2Se3 (R-3m): hole mass 0.12 m_e.", "Measured on Bi2Se3 (R-3m): hole mass 0.24 m_e (in the basal plane, magneto-transport).", "Measured on Bi2Se3 (R-3m): hole mass 0.125 m_e.", "Measured on Bi2Se3 (R-3m): hole mass 0.25 m_e (cyclotron mass, B perpendicular to c)."], "ground_state": {"method": "r²SCAN+rVV10", "program": "dft", "energy_above_hull_meV_per_atom": 0, "magnetic_order": "none"}, "notes_on_the_results": {"notes": ["Spin–orbit coupling, which is left out, takes much of HSE06's gap, so the real masses may be far from these, and even several times lighter.", "Spin–orbit coupling may invert these bands, which would make these masses false.", "The remaining notes are on the crystal's structure and ground state.", "The crystal's relaxation began in space group C2/m with 5 atoms in the primitive cell, and ended within 0.03 Å of the higher symmetry of space group P-3m1."]}, "run_times": {"this_property": ["r²SCAN+rVV10 single point with band energies (5 atoms, 192 k-points, bands at 107 k-points): 8 s on 4 vCPUs (AMD EPYC).", "r²SCAN+rVV10 single point with band energies, 4 runs (5 atoms, 192 k-points): from 6 s to 7 s (both of those: bands at 320 k-points) on 16 vCPUs (AMD EPYC), summing to 27 s.", "BoltzTraP2, band interpolation and Boltzmann transport (5 atoms, 3 bands, 626 irreducible k-points): 8 s on 4 vCPUs (AMD EPYC).", "Together these used 8.3 vCPU-minutes."]}}